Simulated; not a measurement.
{"formula": "RbInS2", "space_group": "C2/c", "property": "relaxed structure and ground state", "method": {"name": "optB88-vdW", "program": "VASP 6.6.1", "in_general": "The crystal is relaxed with density functional theory in VASP, a plane-wave PAW code, using optB88-vdW, a nonlocal van der Waals functional, with spin. DFT starts from a learned potential's guess (PET-MAD or PET-OMat) where that lies near the starting structure, and from the starting structure too where the guess goes far. A few collinear magnetic orders are tried wherever a moment survives, and the relaxation keeps the starting symmetry unless such an order lowers it. All this is at 0 K, for perfectly ordered crystals, without zero-point energy, spin–orbit coupling or a Hubbard U. VASP gives the energies, forces and stresses, and our own optimiser moves the atoms and the cell, with the stress corrected for the finite cutoff."}, "structure": {"cell": {"a": 11.154, "b": 11.155, "c": 15.669, "beta": 100.28}, "sites": [["Rb", "8f", 0.0348, 0.1876, 0.3874], ["Rb", "8f", 0.216, 0.4382, 0.1145], ["In", "8f", 0.1014, 0.1882, 0.6587], ["In", "8f", 0.1471, 0.4367, 0.8414], ["S", "4e", 0, 0.4271, 0.25], ["S", "4e", 0, 0.9481, 0.25], ["S", "8f", 0.0474, 0.3128, 0.9407], ["S", "8f", 0.2026, 0.0625, 0.5606], ["S", "8f", 0.2394, 0.1878, 0.2497]], "relaxed_in": "optB88-vdW", "starting_structure": "a measured one from the Crystallography Open Database", "before_relaxation": {"space_group": "C2/c", "cell": {"a": 11.065, "b": 11.064, "c": 15.58, "beta": 100.24}, "sites": [["Rb", "8f", 0.0349, 0.1875, 0.3878], ["Rb", "8f", 0.2155, 0.4381, 0.1122], ["In", "8f", 0.1018, 0.1883, 0.6598], ["In", "8f", 0.1467, 0.4367, 0.8404], ["S", "4e", 0, 0.4285, 0.25], ["S", "4e", 0, 0.9464, 0.25], ["S", "8f", 0.0467, 0.3128, 0.938], ["S", "8f", 0.2034, 0.0625, 0.5638], ["S", "8f", 0.2412, 0.1878, 0.2498]]}}, "values": {"volume_Å3_per_atom": 29.97, "density_g_per_cm3": 3.66, "formation_energy_eV_per_atom": -1.059, "band_gap_eV": 2.04, "least_direct_gap_eV": 2.04, "magnetic_order": "none"}, "measured": ["Measured at an unlisted temperature: a = 11.065 Å, b = 11.064 Å, c = 15.580 Å and β = 100.24° (Huang et al., Journal of Solid State Chemistry 178, 2128, 2005; COD 1535651). The relaxed volume is 2.2% larger. In the measured cell, the relaxed fractional coordinates put every atom within 0.05 Å of its measured place."], "notes_on_the_results": {"notes": ["Relaxed RbInS₂: space group C2/c, 32 atoms in the primitive cell, 29.97 Å³ per atom, 3.66 g/cm³", "Neighbours: Rb1 has 8 S (6 at 3.31 to 3.41 and 2 at 4.02 to 4.03 Å) and 2 Rb at 3.94 and 3.95 Å. Rb2 has 8 S (6 at 3.33 to 3.49 and 2 at 4.02 to 4.05 Å), 2 Rb at 3.94 and 3.95 Å and 2 In at 4.02 Å. In1 and In2 have 4 S at 2.49 Å [InS₄ tetrahedron, angles 105 to 112°]. S1, S2 and S5 have 2 In at 2.49 Å (105° apart) and 4 Rb at 3.41 to 3.49 Å. S3 and S4 have 2 In at 2.49 Å (104 to 105° apart) and 4 Rb (2 at 3.31 to 3.34 and 2 at 4.02 to 4.05 Å). The shortest In–In distance is 3.92 Å.", "Formation energy: −1.059 eV per atom, from bcc Rb (space group Im-3m), tetragonal In (space group I4/mmm) and orthorhombic S₈ (space group Fddd).", "Magnetism: no moments survive from a start with parallel spins.", "Band gap (optB88-vdW): 2.04 eV, direct, at Γ. The valence bands are as high at a point near k = (0.13, 0.13, −0.04), to within 0.01 eV. Here k is in the reciprocal axes of the conventional cell."]}, "run_times": {"this_calculation": ["The learned potential PET-MAD, first guess at the structure, which DFT may not use (32 atoms): 13 s on 4 vCPUs (AMD EPYC).", "VASP, optB88-vdW single point, 2 runs (32 atoms): 6.6 min (24 k-points) and 21 min (9 k-points, spin-polarised, light settings) on 32 vCPUs (AMD EPYC).", "The learned potential PET-OMat, finite-difference Hessian to precondition DFT's relaxation (32 atoms): 19 s on 4 vCPUs (Intel Xeon).", "VASP, optB88-vdW relaxation (32 atoms, 9 k-points, 4 steps): 16 min on 32 vCPUs (AMD EPYC).", "VASP, optB88-vdW single point with band energies (32 atoms, 12 k-points, bands at 78 k-points): 48 min on 32 vCPUs (AMD EPYC).", "Together these used 49 vCPU-hours."]}}